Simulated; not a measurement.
{"formula": "Nb3V3Sb2", "space_group": "R32", "property": "Mössbauer parameters", "of": {"nucleus": "121Sb"}, "method": {"name": "r²SCAN", "program": "dft", "known_error": "In our tests its isomer shifts missed 16 measured ones by 0.5 mm/s on average, and its quadrupole couplings missed 83 measured ones of various elements, three of them Sb's, by 10% in the median."}, "notes": ["The parameters are for atoms at rest. Velocities are for the γ ray of 37.13 keV. The coupling is eQVzz, for the ground level's tabulated quadrupole moment Q of −543 mb (Stone, IAEA, INDC(NDS)-0833, 2021).", "The isomer shift is against InSb, from the density at the nucleus by a straight line that is fitted to the measured shifts of 16 sites. In our tests that line put InSb itself at +0.47 mm/s, and not at zero. How well it ranks similar crystals hasn't been tested.", "Spin–orbit coupling is left out, which can move the gradients at and beside Sb. In our tests it moved some heavy elements' by next to nothing, and Bi's in Bi₂Se₃ by over half."], "structure": {"cell": {"a": 7.249, "c": 8.8}, "sites": [["Nb", "9d", 0.2465, 0, 0], ["V", "9e", 0.7426, 0, 0.5], ["Sb", "6c", 0, 0, 0.2608]], "relaxed_in": "r²SCAN", "starting_structure": "a calculated one from the Open Quantum Materials Database"}, "values": {"sites": {"Sb": {"isomer_shift_mm_per_s": 3.38, "quadrupole_coupling_mm_per_s": -0.1, "Vzz_1e21_V_per_m2": 0.22, "asymmetry": 0, "Vzz_axis": "along c"}}}, "ground_state": {"method": "r²SCAN", "program": "dft", "energy_above_hull_meV_per_atom": 45, "magnetic_order": "none"}, "notes_on_the_results": {"notes": ["By Löwdin's projections, Sb's valence shell holds 1.39 s and 3.63 p electrons, of which the p orbital along the axis of Vzz holds 1.21 electrons, and the two across it 1.21 each on average. These counts move charge from anions to cations, so they compare only between sites with like neighbours, and to about 0.03 electron. In our tests an imbalance of under 0.2 electron followed the gradient poorly. In a few test crystals an s electron was worth about −19 mm/s of shift, and a p electron +1."]}, "run_times": {"this_property": ["r²SCAN single point with electric field gradients (8 atoms, 3,456 k-points): 24 s on 16 vCPUs (AMD EPYC).", "r²SCAN single point with electric field gradients (8 atoms, 1,458 k-points): 80 s on 4 vCPUs (AMD EPYC).", "r²SCAN single point (8 atoms, 686 k-points): 35 s on 4 vCPUs (AMD EPYC).", "Together these used 14 vCPU-minutes."]}}